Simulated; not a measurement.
{"formula": "SrCo2O4", "space_group": "Pmmn", "property": "magnetic ground state among collinear orders", "method": {"name": "r²SCAN+U (U = 2.3 eV on Co)", "program": "dft", "known_error": "On oxides and halides with a U in our tests, it told rightly whether a magnet has a net moment or is an antiferromagnet in 158 of 184, missed measured ordered moments by 0.3 μB on average, and gave an order to 10 of 11 that really have none. Its competing phases and elements may have used any of our builds. Put on one zero, their energies agreed within 0.13 meV per atom in nine of ten, but about one magnetic run in fifty ended in another state."}, "notes": ["In a compound of low-spin Fe, Co or Ni without moments, the gap in r²SCAN+U can be too wide as well as too narrow."], "structure": {"origin_choice": 2, "cell": {"a": 5.697, "b": 11.413, "c": 4.946}, "sites": [["Sr", "2a", 0.25, 0.25, 0.1351], ["Sr", "2b", 0.25, 0.75, 0.4558], ["Co", "4c", 0, 0, 0], ["Co", "4e", 0.25, 0.0033, 0.5004], ["O", "4e", 0.25, 0.0876, 0.8295], ["O", "4e", 0.25, 0.5836, 0.1653], ["O", "8g", 0.0021, 0.5894, 0.6656]], "relaxed_in": "r²SCAN+U (U = 2.3 eV on Co)", "starting_structure": "a guess, made by putting other elements into another crystal's structure, and relaxing or resizing it with learned potentials"}, "values": {"magnetic_order": "none", "kind_of_order_is_decided_in_this_method": true, "net_moment_μB_per_formula_unit": 0.0}, "ground_state": {"method": "r²SCAN+U", "program": "dft", "energy_above_hull_meV_per_atom": 0}, "notes_on_the_results": {"notes": ["No lower state came from starting with parallel or opposed spins.", "A run that starts from free atoms' orbitals, with high parallel spins, ends instead in another insulating state with moments of 3.0 μB. That lies 287 meV per atom above the lowest state that a search of the orbitals finds, with both on a starting guess that a learned potential had relaxed and DFT hadn't."]}}